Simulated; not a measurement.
{"formula": "MgScMoO4", "space_group": "Imma", "property": "phonon spectrum", "method": {"name": "harmonic phonons by finite displacements in r²SCAN+U", "program": "The DFT code for the forces and phonopy 4.13 for the interpolation, with our own scripts for the force constants and sums", "known_error": "In our tests of r²SCAN on magnetic insulators, mostly with a U, the highest optical frequency at Γ, without any longitudinal shift, was typically 1% from the measured one and at worst 35% (17 crystals), and the entropy, which lacks the spins' part, up to 22% too low (4)."}, "notes": ["The force constants are from frozen waves at 5 distinct wavevectors, on a superlattice that is at least 12 Å across.", "The LO–TO splitting is from Born charges and ε∞ found by perturbation theory with PBEsol+U, on the crystal as relaxed in PBEsol+U, with a U of 4.38 eV on Mo, so the longitudinal modes and the highest frequency are less sure than the rest.", "The optical frequencies at Γ are without the shift of the longitudinal modes.", "The sums over the modes are given whether or not the crystal survives to each temperature, and leave out anharmonicity, thermal expansion and the spins' part.", "An instability between the calculated wavevectors could be missed, as could a weak one to a uniform strain.", "The Debye temperature is that of a Debye spectrum with the same mean frequency, and can lie far from the usual one, which rests on the sound waves.", "The dispersion's lines are in the reciprocal axes of the conventional cell, and run from Γ up to the wave that doubles the primitive cell. A point with * is interpolated, which is least sure for the lowest branches, and can make a real mode imaginary. At ζ = 0 the longitudinal modes have their shift for that direction.", "Wavevectors q are in the reciprocal axes of the conventional cell.", "The remaining notes are on the crystal's structure and ground state.", "The gap in r²SCAN+U may be too narrow, but a U on Mo or W can also open a gap in a crystal that is really a metal.", "r²SCAN+U can choose the wrong magnetic order, or give one to a crystal that really has none."], "caution": "The crystal's structure or ground state is in some doubt; see the notes after the results.", "values": {"has_imaginary_modes": false, "highest_frequency_cm-1": 683, "optical_frequencies_at_gamma_cm-1": [147, 148, 148, 152, 197, 224, 237, 250, 290, 291, 299, 341, 360, 366, 369, 377, 382, 391, 392, 395, 399, 405, 405, 411, 414, 426, 429, 448, 492, 508, 512, 539, 552, 552, 563, 566, 569, 573, 629], "highest_longitudinal_frequency_at_gamma_cm-1": 683, "frequencies_at_zone_boundary_cm-1": {"q = (1/2, 0, 1/2)": [93, 99, 130, 142, 150, 165, 189, 198, 213, 222, 267, 292, 303, 326, 334, 334, 348, 364, 369, 377, 382, 393, 399, 401, 407, 412, 412, 433, 449, 454, 494, 501, 515, 526, 530, 541, 546, 553, 565, 578, 661, 662], "q = (0, 1/2, 1/2)": [97, 105, 120, 138, 143, 168, 195, 205, 210, 230, 236, 268, 309, 312, 313, 337, 351, 354, 372, 378, 384, 385, 385, 410, 414, 426, 427, 438, 444, 463, 491, 515, 517, 523, 535, 545, 550, 560, 575, 577, 632, 647], "q = (0, 0, 1)": [116, 132, 133, 140, 178, 196, 203, 204, 206, 220, 222, 274, 291, 302, 315, 340, 344, 369, 379, 389, 389, 394, 399, 400, 411, 422, 425, 428, 429, 431, 516, 523, 523, 526, 533, 541, 542, 560, 582, 604, 607, 640], "q = (1/2, 1/2, 0)": [119, 119, 129, 129, 176, 176, 206, 206, 237, 237, 280, 280, 288, 288, 325, 325, 358, 358, 376, 376, 393, 393, 400, 400, 404, 404, 425, 425, 438, 438, 510, 510, 527, 527, 543, 543, 548, 548, 602, 602, 608, 608]}, "dispersion_cm-1": {"(ζ, 0, 0)": {"ζ = 0": [0, 0, 0, 147, 148, 151, 152, 197, 225, 237, 250, 290, 291, 299, 341, 362, 366, 377, 382, 391, 392, 393, 395, 405, 405, 411, 414, 426, 429, 448, 492, 503, 508, 512, 539, 552, 552, 566, 569, 573, 629, 683], "ζ = 1/2*": [92, 105, 140, 148, 152, 156, 195, 201, 208, 216, 272, 275, 312, 330, 334, 338, 340, 349, 375, 377, 391, 392, 400, 410, 410, 410, 420, 425, 439, 445, 498, 512, 518, 524, 528, 540, 550, 553, 573, 586, 642, 660], "ζ = 1": [116, 132, 133, 140, 178, 196, 203, 204, 206, 220, 222, 274, 291, 302, 315, 340, 344, 369, 379, 389, 389, 394, 399, 400, 411, 422, 425, 428, 429, 431, 516, 523, 523, 526, 533, 541, 542, 560, 582, 604, 607, 640]}, "(0, ζ, 0)": {"ζ = 0": [0, 0, 0, 148, 148, 148, 152, 204, 224, 237, 250, 290, 291, 299, 341, 360, 366, 369, 382, 382, 391, 395, 399, 399, 405, 405, 411, 426, 429, 448, 491, 492, 508, 512, 552, 552, 563, 566, 569, 573, 629, 650], "ζ = 1/2*": [95, 102, 143, 152, 152, 155, 163, 192, 223, 224, 248, 264, 307, 319, 331, 334, 340, 343, 380, 380, 383, 391, 398, 399, 421, 429, 431, 431, 437, 451, 495, 502, 519, 527, 545, 545, 550, 558, 574, 607, 610, 639], "ζ = 1": [116, 132, 133, 140, 178, 196, 203, 204, 206, 220, 222, 274, 291, 302, 315, 340, 344, 369, 379, 389, 389, 394, 399, 400, 411, 422, 425, 428, 429, 431, 516, 523, 523, 526, 533, 541, 542, 560, 582, 604, 607, 640]}, "(0, 0, ζ)": {"ζ = 0": [0, 0, 0, 147, 148, 148, 152, 197, 224, 237, 255, 290, 291, 299, 344, 360, 366, 369, 377, 382, 391, 392, 399, 405, 405, 410, 414, 426, 429, 448, 492, 501, 508, 512, 539, 552, 563, 566, 569, 571, 629, 677], "ζ = 1/2*": [78, 83, 131, 145, 150, 161, 171, 201, 223, 229, 230, 277, 281, 301, 346, 347, 363, 371, 377, 387, 388, 399, 400, 402, 410, 414, 415, 419, 431, 432, 503, 503, 515, 520, 537, 549, 560, 563, 567, 583, 629, 665], "ζ = 1": [116, 132, 133, 140, 178, 196, 203, 204, 206, 220, 222, 274, 291, 302, 315, 340, 344, 369, 379, 389, 389, 394, 399, 400, 411, 422, 425, 428, 429, 431, 516, 523, 523, 526, 533, 541, 542, 560, 582, 604, 607, 640]}}, "density_of_states": {"bin_width_cm-1": 40, "percent_of_modes": [0, 1, 3, 8, 6, 7, 4, 6, 8, 14, 15, 2, 6, 12, 5, 3, 2, 0]}, "mean_frequency_cm-1": 374, "mean_frequency_by_element_cm-1": {"Mg": 329, "Sc": 287, "Mo": 220, "O": 446}, "debye_temperature_of_the_mean_frequency_K": 718, "widest_gap_cm-1": 28, "branch_groups": [{"branches": 30, "range_cm-1": [0, 463], "kinetic_energy_percent": {"O": 45, "Mo": 19, "Sc": 18, "Mg": 18}}, {"branches": 12, "range_cm-1": [491, 683], "kinetic_energy_percent": {"O": 87}}], "zero_point_energy_meV_per_atom": 69.6, "vibrational_free_energy_meV_per_atom": {"50 K": 70, "100 K": 69, "200 K": 62, "298 K": 49, "600 K": -27, "1000 K": -184}, "vibrational_entropy_J_per_K_mol_atoms": {"50 K": 0.6, "100 K": 2.9, "200 K": 9.7, "298 K": 16.3, "600 K": 31.3, "1000 K": 43.4}, "isochoric_heat_capacity_J_per_K_mol_atoms": {"50 K": 1.6, "100 K": 5.8, "200 K": 14.3, "298 K": 18.8, "600 K": 23.1, "1000 K": 24.3}, "isochoric_specific_heat_at_298_K_J_per_g_K": 0.574, "mean_on_site_force_constant_N_per_m": {"Mg": 172, "Sc": 261, "Mo": 364, "O": 201}, "rms_displacement_along_one_axis_at_298_K_Å": {"Mg": 0.072, "Sc": 0.066, "Mo": 0.06, "O": 0.072}, "rms_displacement_along_one_axis_at_0_K_Å": {"Mg": 0.049, "Sc": 0.04, "Mo": 0.032, "O": 0.052}, "rms_displacement_by_axis_at_298_K_Å": {"Mg": {"a": 0.073, "b": 0.072, "c": 0.072}, "Sc": {"a": 0.061, "b": 0.071, "c": 0.067}, "Mo": {"a": 0.058, "b": 0.064, "c": 0.058}, "O": {"a": 0.072, "b": 0.072, "c": 0.072}}}, "structure": {"cell": {"a": 6.264, "b": 6.068, "c": 8.817}, "sites": [["Mg", "4e", 0, 0.25, 0.625], ["Sc", "4c", 0.25, 0.25, 0.25], ["Mo", "4a", 0, 0, 0], ["O", "8h", 0, 0.0165, 0.2424], ["O", "8i", 0.2418, 0.25, 0.0098]], "relaxed_in": "r²SCAN+U (U = 2.7 eV on Mo)", "starting_structure": "a calculated one from the Alexandria database"}, "ground_state": {"method": "r²SCAN+U", "program": "dft", "energy_above_hull_meV_per_atom": 13, "magnetic_order": "antiferromagnetic"}, "notes_on_the_results": {"notes": ["The zone's boundary is listed only where a wave doubles the cell. The softest mode there has 62% of its kinetic energy on Mo, 24% on O and 10% on Sc, and moves the atoms mostly along b.", "The forces are those of its calculated antiferromagnetic order at 0 K.", "The remaining notes are on the crystal's structure and ground state.", "A U works against bonds between atoms of Mo or W, and favours moments in their place. In this crystal, atoms of Mo or W have moments, and their polyhedra share edges or faces. Not all such neighbours really bond. But if these do, their moments, their couplings and the gap may be false, and a form with shorter bonds may be more stable. An oxide may also seem much more stable than it is: of 36 with such moments, the U lowered the energy above the hull in 28, and by over 100 meV per atom in 11."]}, "run_times": {"this_property": ["r²SCAN+U single point, 65 runs (spin-polarised): from 20 s (28 atoms, 64 k-points) to 85 s (56 atoms, 32 k-points) on 16 vCPUs (AMD EPYC), summing to 59 min.", "PBEsol+U single point (28 atoms, 36 k-points, spin-polarised): 19 s on 4 vCPUs (AMD EPYC).", "PBEsol+U single point (28 atoms, 120 k-points, spin-polarised): 12 s on 16 vCPUs (AMD EPYC).", "PBEsol+U relaxation (28 atoms, 36 k-points, spin-polarised, 6 steps): 16 s on 16 vCPUs (AMD EPYC).", "PBEsol+U single point with band energies, 3 runs (28 atoms, 120 k-points, spin-polarised): from 18 s (bands at 16 k-points) to 30 s (bands at 67 k-points) on 16 vCPUs (AMD EPYC), summing to 66 s.", "PBEsol+U DFPT permittivity and Born charges with their ground state (28 atoms, 36 k-points, further k-points of its own for the field's response, spin-polarised): 52 s on 16 vCPUs (AMD EPYC).", "phonopy, phonon spectrum and thermal properties from given force constants (14 atoms): 13 s on 4 vCPUs (Intel Xeon).", "phonopy, phonon density of states from given force constants (14 atoms): 6 s on 4 vCPUs (Intel Xeon).", "phonopy, phonon dispersion from given force constants (14 atoms): 1 s on 4 vCPUs (Intel Xeon).", "Together these used 16 vCPU-hours."]}}